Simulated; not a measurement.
{"material": "amorphous SiO₂/largely crystalline HfO₂ with an oxide layer of 50% C and 50% Gd", "family": "dipole layers between amorphous silica and largely crystalline hafnia", "design": {"dopant": "Gd", "codopant": "C", "share": 50}, "added_cations_1e14_per_cm2": {"C": 3.63, "Gd": 3.63}, "method": "Learned potentials made this structure. NEP89 quenched the two films, and PET-MAD relaxed them, and then, with every mass set to 25 u, melted the middle of the stack at 5000 K, held it at 3200 K for 4.5 ps, cooled it to 1400 K in 9 ps and then to 100 K, and relaxed it. r²SCAN in VASP at 420 eV (PAW, Γ point, dipole correction) then relaxed it for up to 12 steps, towards 0.12 eV/Å. Atoms tagged 0 stayed where the potentials put them, and those tagged 2 moved as one body. A threshold shift is the vacuum step of a blank, which is the same stack with a layer of HfO₂, less this stack's. The learned potential is poor for open 4f shells, so it melted Y in place of Gd, and only the DFT relaxation tells the two apart. There Gd is trivalent, with its 4f electrons held in the core, so their levels are left out of the gap. In trials with C alone, no chain of bonds joined the silica to the hafnia in 12 of 16 cells. The shift of such a cell is that of two separate faces with the oxide between them, and not of a bonded gate stack. About half of the carbon was free CO₂. Our DFT code has no PAW file of Eu, Gd or Yb with 4f in the core, so VASP calculated these cells. The undoped ones are our DFT code's.", "check_against_measurements": "This method missed its check: for six elements, differences between mean shifts were 0.32 V off, where 0.25 was allowed and predicting no change gives 0.44. That supports a large change's direction, and not its size. The other quantities are unchecked. No measured shift was compared for C. Measured with Gd alone, in other stacks: about −0.35 V from a cap of unknown dose, though +0.11 V without the gate's silicon overlayer (Caraveo-Frescas et al., Applied Physics Letters, 2012).", "limits": "There is no silicon channel, gate metal or fixed charge, and the layer was put at the interface by hand. The potentials have no explicit long-range electrostatics. PET-MAD's energies favour large dipoles more than r²SCAN's do, so it probably exaggerates differences between layers. The slab's free faces can set its gap. The melt's height is fixed by an assumed volume for each oxide, which the added thickness mostly repeats.", "note": "This is one small glass. Its step scatters from glass to glass by 0.6 to 1.2 V, depending on the layer, so only the mean of many is a prediction. A state's shares are of its weight inside VASP's PAW spheres, and another division would give other shares.", "zero_of_the_shifts": "The blank only adds HfO₂ to HfO₂, which should shift nothing, yet its vacuum step lies 0.26 ± 0.05 V from that of the stack with no layer, for an unknown cause. So the zero of these shifts is unsure by about that much, and those from the blank were mostly more negative than the measured ones.", "threshold_shift_of_all_cells_V": {"mean": -0.53, "standard_error": 0.09, "cells": 125, "mean_from_the_stack_with_no_layer": -0.276}, "r2SCAN": {"vacuum_step_hafnia_less_silica_eV": -0.31, "slab_gap_eV": 4.42, "highest_filled_state_shares": {"Si": 0.0, "O": 0.94, "Hf": 0.06, "Gd": 0.0, "C": 0.0}, "lowest_empty_state_shares": {"Si": 0.45, "O": 0.5, "Hf": 0.01, "Gd": 0.05, "C": 0.0}, "threshold_shift_V": -0.311, "largest_force_left_eV_per_angstrom": 0.214, "dopants": {"C": {"effective_coordination_number": 2.24, "oxygen_bond_angstrom": 1.195, "share_of_its_oxygens_on_Si": 0.0, "share_of_its_oxygens_on_Hf": 0.22}, "Gd": {"effective_coordination_number": 4.77, "oxygen_bond_angstrom": 2.247, "share_of_its_oxygens_on_Si": 0.39, "share_of_its_oxygens_on_Hf": 0.61}}, "Si_O_Si_bridges": 44, "oxygens_on_one_Si": 8, "O_O_bonds": 0}, "structure_from_the_learned_potentials": {"cell_angstrom": [10.5, 10.5, 30.0], "elements": "Si O O Si Si O O O O Si O O O Si O Si O Si O O O O Si O Si Si Si Si O O Si O O O Si Si Si Si O O O O Si O O O Si O O O O O O O O Si O O O O O O O O O Si O Si O Si O Si O O O Hf O O Hf O Hf Hf Hf O O Hf Hf O Hf O O O Hf O Hf O O O O O Hf Hf O O Hf O Hf O O O O O O Hf Hf O O Hf O O O O O Hf O Hf O O O Hf O Hf O O O Hf Hf O O Hf O O O O Gd O C O O C O O O O Gd O O O O O O C Gd O C Gd", "tags": "0111101011101010110111000111001100110100100001010011111111011110001000012122112121212112222112111121222122111121111221221211222222122112121121211111111111111111111111", "positions_angstrom": [[6.169, 8.598, 8.538], [2.152, 0.024, 13.808], [9.588, 3.17, 9.699], [10.07, 0.024, 11.72], [7.673, 5.262, 12.94], [3.147, 6.063, 6.778], [0.78, 1.736, 15.386], [7.966, 6.501, 6.035], [5.329, 8.302, 9.921], [7.899, 8.151, 12.134], [0.129, 3.576, 12.124], [3.481, 0.656, 8.198], [4.845, 3.537, 14.261], [1.668, 5.991, 7.468], [6.425, 8.835, 12.234], [1.436, 3.488, 6.169], [1.13, 10.085, 11.485], [2.524, 0.056, 12.219], [7.749, 8.847, 8.729], [1.372, 0.906, 17.861], [5.008, 1.294, 10.208], [1.732, 7.002, 11.55], [9.06, 3.06, 6.515], [9.16, 4.525, 7.159], [2.323, 1.757, 8.386], [9.771, 4.216, 10.946], [4.705, 4.421, 12.929], [0.883, 6.849, 10.198], [2.502, 4.258, 5.156], [5.231, 5.897, 5.378], [8.865, 7.87, 9.425], [8.337, 4.722, 11.554], [0.892, 1.212, 8.907], [1.892, 6.64, 8.948], [4.962, 8.576, 11.488], [0.686, 0.355, 14.458], [6.396, 6.218, 6.522], [2.842, 6.766, 12.738], [6.425, 4.864, 7.459], [9.197, 1.808, 7.548], [8.206, 6.917, 13.207], [5.918, 7.503, 7.378], [6.14, 3.351, 6.882], [2.119, 2.193, 6.833], [5.834, 2.175, 7.952], [2.946, 2.777, 9.512], [3.899, 4.96, 5.806], [3.824, 9.714, 11.738], [10.445, 3.09, 5.574], [4.702, 3.563, 6.133], [4.271, 7.311, 12.172], [2.873, 1.582, 11.834], [10.485, 5.532, 10.343], [10.225, 0.888, 13.172], [6.055, 5.332, 12.82], [3.862, 2.321, 10.796], [4.628, 3.498, 11.58], [9.426, 0.677, 10.352], [7.493, 2.953, 6.0], [3.294, 5.222, 13.017], [8.055, 7.406, 10.732], [10.393, 8.171, 9.962], [2.142, 7.44, 14.002], [9.209, 6.753, 8.366], [0.376, 6.528, 6.548], [5.028, 0.92, 8.616], [9.122, 9.252, 12.294], [9.854, 1.72, 9.031], [5.696, 10.062, 8.116], [9.309, 6.097, 6.918], [1.32, 4.409, 7.529], [1.713, 2.108, 16.8], [7.355, 10.074, 23.026], [4.122, 5.265, 9.351], [2.101, 2.338, 24.792], [5.605, 3.71, 23.316], [2.519, 6.433, 16.971], [0.256, 5.311, 14.868], [3.857, 6.293, 24.419], [2.107, 8.821, 21.116], [2.105, 3.708, 23.319], [5.564, 9.762, 19.308], [9.104, 8.96, 23.319], [6.039, 0.292, 17.538], [5.608, 5.148, 24.843], [7.478, 2.007, 20.765], [0.341, 7.479, 20.584], [7.353, 7.548, 22.835], [0.357, 6.295, 24.419], [0.352, 7.547, 22.835], [9.105, 7.59, 24.792], [5.609, 8.412, 21.033], [2.171, 10.072, 19.298], [5.606, 10.398, 24.842], [3.812, 2.065, 20.692], [6.309, 5.537, 10.04], [1.979, 6.303, 20.883], [9.008, 3.471, 21.272], [2.102, 7.588, 24.794], [0.498, 8.856, 19.0], [2.104, 8.959, 23.32], [7.356, 6.295, 24.418], [3.85, 7.547, 22.836], [3.768, 8.633, 19.068], [0.355, 1.046, 24.417], [0.355, 10.073, 23.029], [0.221, 2.118, 20.77], [5.546, 3.348, 21.138], [1.886, 0.947, 20.697], [2.184, 3.392, 21.217], [0.351, 2.296, 22.833], [7.423, 8.749, 18.996], [3.94, 0.582, 19.279], [8.95, 4.674, 19.47], [7.581, 7.555, 20.653], [9.105, 10.398, 24.842], [3.848, 2.296, 22.833], [5.608, 4.422, 19.224], [0.356, 4.824, 23.029], [2.106, 10.397, 24.843], [5.999, 0.666, 20.638], [5.602, 2.34, 24.788], [9.217, 6.25, 20.765], [3.674, 7.409, 20.717], [2.108, 5.147, 24.844], [3.855, 1.046, 24.417], [9.102, 2.34, 24.788], [3.855, 4.823, 23.029], [5.602, 7.589, 24.79], [9.105, 3.71, 23.317], [7.374, 3.224, 19.201], [7.356, 1.046, 24.415], [3.854, 10.072, 23.029], [9.142, 1.006, 20.35], [7.042, 5.819, 19.677], [5.604, 8.96, 23.318], [5.002, 2.847, 16.054], [7.35, 2.299, 22.832], [4.405, 7.516, 16.175], [0.063, 5.436, 16.9], [9.106, 5.148, 24.842], [9.173, 8.694, 21.229], [7.356, 4.825, 23.027], [7.488, 1.623, 12.772], [9.448, 9.119, 17.508], [9.897, 7.33, 16.43], [5.218, 5.398, 9.694], [4.225, 5.852, 19.635], [0.056, 9.612, 15.243], [3.461, 6.978, 16.548], [8.111, 0.172, 16.691], [6.705, 1.711, 15.993], [5.49, 0.778, 13.582], [0.34, 6.056, 18.841], [0.018, 7.457, 14.355], [5.401, 4.29, 17.235], [8.173, 4.358, 14.137], [3.841, 3.255, 19.141], [1.356, 3.678, 17.088], [3.27, 2.009, 16.366], [0.168, 3.489, 19.401], [6.976, 0.703, 16.757], [10.065, 3.408, 14.106], [8.925, 4.685, 17.453], [6.489, 1.199, 13.176], [2.124, 4.661, 19.414]]}, "structure_after_r2SCAN": {"cell_angstrom": [10.5, 10.5, 30.0], "elements": "Si O O Si Si O O O O Si O O O Si O Si O Si O O O O Si O Si Si Si Si O O Si O O O Si Si Si Si O O O O Si O O O Si O O O O O O O O Si O O O O O O O O O Si O Si O Si O Si O O O Hf O O Hf O Hf Hf Hf O O Hf Hf O Hf O O O Hf O Hf O O O O O Hf Hf O O Hf O Hf O O O O O O Hf Hf O O Hf O O O O O Hf O Hf O O O Hf O Hf O O O Hf Hf O O Hf O O O O Gd O C O O C O O O O Gd O O O O O O C Gd O C Gd", "tags": "0111101011101010110111000111001100110100100001010011111111011110001000012122112121212112222112111121222122111121111221221211222222122112121121211111111111111111111111", "positions_angstrom": [[6.169, 8.598, 8.538], [2.172, -0.08, 13.723], [9.58, 3.172, 9.677], [10.063, -0.004, 11.675], [7.662, 5.259, 12.909], [3.147, 6.063, 6.778], [0.878, 1.599, 15.331], [7.966, 6.501, 6.035], [5.329, 8.272, 9.894], [7.882, 8.135, 12.108], [0.022, 3.484, 12.149], [3.481, 0.656, 8.198], [4.923, 3.422, 14.161], [1.668, 5.991, 7.468], [6.405, 8.811, 12.21], [1.436, 3.488, 6.169], [1.124, 10.072, 11.407], [2.525, 0.018, 12.143], [7.749, 8.847, 8.729], [1.606, 0.746, 17.737], [5.012, 1.28, 10.204], [1.706, 6.966, 11.592], [9.06, 3.06, 6.515], [9.16, 4.525, 7.159], [2.323, 1.757, 8.386], [9.747, 4.184, 10.952], [4.739, 4.377, 12.891], [0.883, 6.819, 10.214], [2.502, 4.258, 5.156], [5.231, 5.897, 5.378], [8.861, 7.863, 9.426], [8.311, 4.73, 11.51], [0.892, 1.212, 8.907], [1.892, 6.64, 8.948], [4.956, 8.541, 11.451], [0.721, 0.258, 14.387], [6.396, 6.218, 6.522], [2.879, 6.712, 12.731], [6.425, 4.864, 7.459], [9.197, 1.808, 7.548], [8.189, 6.904, 13.172], [5.918, 7.503, 7.378], [6.14, 3.351, 6.882], [2.119, 2.193, 6.833], [5.834, 2.175, 7.952], [2.952, 2.782, 9.496], [3.899, 4.96, 5.806], [3.819, 9.68, 11.651], [10.445, 3.09, 5.574], [4.702, 3.563, 6.133], [4.266, 7.259, 12.091], [2.876, 1.556, 11.802], [10.508, 5.489, 10.367], [10.231, 0.824, 13.138], [6.048, 5.333, 12.78], [3.863, 2.311, 10.777], [4.641, 3.496, 11.52], [9.413, 0.666, 10.319], [7.493, 2.953, 6.0], [3.328, 5.17, 13.004], [8.033, 7.379, 10.709], [10.389, 8.138, 9.98], [2.242, 7.39, 14.018], [9.209, 6.753, 8.366], [0.376, 6.528, 6.548], [5.028, 0.92, 8.616], [9.098, 9.237, 12.228], [9.854, 1.72, 9.031], [5.696, 10.062, 8.116], [9.309, 6.097, 6.918], [1.32, 4.409, 7.529], [1.923, 1.935, 16.65], [7.682, 9.785, 22.753], [4.092, 5.24, 9.299], [2.428, 2.05, 24.518], [5.932, 3.421, 23.043], [2.894, 6.153, 16.81], [0.406, 5.2, 14.679], [4.184, 6.005, 24.146], [2.441, 8.576, 20.871], [2.432, 3.42, 23.045], [5.86, 9.528, 19.071], [9.431, 8.672, 23.046], [6.313, 0.151, 17.345], [5.934, 4.86, 24.569], [7.799, 1.771, 20.493], [0.656, 7.216, 20.337], [7.68, 7.26, 22.561], [0.684, 6.006, 24.146], [0.679, 7.258, 22.561], [9.432, 7.301, 24.519], [5.931, 8.185, 20.784], [2.479, 9.816, 19.093], [5.934, 10.11, 24.568], [4.155, 1.798, 20.439], [6.281, 5.548, 10.02], [2.308, 6.078, 20.6], [9.324, 3.207, 21.0], [2.429, 7.3, 24.521], [0.822, 8.625, 18.792], [2.431, 8.67, 23.047], [7.684, 6.006, 24.145], [4.176, 7.258, 22.562], [4.09, 8.374, 18.817], [0.682, 0.757, 24.143], [0.682, 9.784, 22.755], [0.55, 1.856, 20.495], [5.891, 3.104, 20.882], [2.208, 0.688, 20.481], [2.533, 3.121, 20.947], [0.678, 2.008, 22.559], [7.713, 8.535, 18.756], [4.232, 0.312, 19.047], [9.292, 4.423, 19.219], [7.895, 7.297, 20.403], [9.432, 10.11, 24.569], [4.175, 2.008, 22.56], [5.958, 4.187, 18.988], [0.684, 4.536, 22.756], [2.432, 10.109, 24.57], [6.299, 0.455, 20.37], [5.929, 2.051, 24.514], [9.53, 5.994, 20.524], [4.0, 7.166, 20.466], [2.435, 4.858, 24.57], [4.182, 0.757, 24.144], [9.429, 2.051, 24.515], [4.182, 4.535, 22.756], [5.93, 7.301, 24.517], [9.432, 3.422, 23.043], [7.707, 2.996, 18.93], [7.683, 0.758, 24.142], [4.181, 9.784, 22.756], [9.457, 0.773, 20.042], [7.4, 5.587, 19.383], [5.931, 8.672, 23.045], [5.173, 2.682, 15.918], [7.677, 2.01, 22.558], [4.784, 7.182, 15.905], [0.406, 5.314, 16.702], [9.433, 4.86, 24.569], [9.482, 8.431, 20.952], [7.683, 4.537, 22.753], [7.389, 1.492, 12.601], [9.666, 9.009, 17.421], [10.164, 7.184, 16.326], [5.187, 5.394, 9.664], [4.599, 5.59, 19.467], [0.086, 9.501, 15.133], [3.842, 6.675, 16.343], [8.44, 0.24, 16.624], [6.919, 1.624, 15.809], [5.44, 0.675, 13.589], [0.64, 5.842, 18.637], [0.073, 7.359, 14.209], [5.631, 4.162, 17.018], [8.157, 4.364, 14.112], [4.228, 2.961, 18.869], [1.678, 3.539, 16.893], [3.458, 1.789, 16.154], [0.501, 3.258, 19.171], [7.252, 0.651, 16.609], [10.002, 3.29, 14.182], [9.338, 4.391, 17.174], [6.416, 1.079, 13.093], [2.496, 4.409, 19.145]]}, "run_times": ["melt and quench of 2 cells with the learned potential PET-MAD, 64 runs (166 atoms): 3,452 to 7,091 s each on 4 vCPUs (AMD EPYC).", "r²SCAN relaxation in VASP, 126 runs (166 atoms): 1,033 to 8,499 s each on 16 vCPUs (AMD EPYC, Intel Xeon).", "HSE06 single point in VASP, 4 runs (166 atoms): 1,476 to 3,916 s each on 16 vCPUs (AMD EPYC)."]}